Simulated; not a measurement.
{"formula": "Eu3Ga4Ge6", "space_group": "C2/m", "property": "optical response and colour of a metal", "method": {"name": "r²SCAN", "program": "dft", "known_error": "In our tests on 21 metals, its reflectance near 633 nm missed the measured one by 4 percentage points in the median, but by 19 to 28 in copper, TiN and AuAl₂, and in an earlier test by 38 in VN."}, "notes": ["The spectrum is that of independent particles, without local fields or spin–orbit coupling. The free electrons' damping isn't calculated, but taken as 0.1 eV. The transitions between bands are smeared by 0.1 eV, and their lifetimes, which would smooth peaks and dips, are left out.", "A reflectance is a flat surface's at normal incidence, and the colour is that of its mirror reflection in daylight. They and ε are means over polarisations. The film is free-standing and has that mean ε, and the sunlight is AM1.5G. The sphere is far smaller than the wavelength, and a value for a range is a mean over photon energy.", "These are the figures of the magnetic order that is given, and can change much with that order. The plasma energy and colour can be far off if the moments are false. r²SCAN misplaces the f levels of Eu, so the transitions from or to them are unreliable.", "The lowest plasmon is taken as the first energy at which ε₁ rises through zero with an ε₂ under 2, or under 5 if that zero is sharp. The strongest peak of energy loss can lie far higher. Over 8 eV ε₁ often grazes zero, so the plasmon can be many eV wide, and another zero could have counted. Its energy hasn't been tested against measurement.", "The remaining notes are on the crystal's structure and ground state.", "r²SCAN puts Eu's filled 4f levels too high, which narrows the gap of a compound of divalent Eu or closes it, and its volume can be 5% too small.", "r²SCAN can choose the wrong magnetic order in a metal."], "caution": "The crystal's structure or ground state is in some doubt; see the notes after the results.", "structure": {"cell": {"a": 24.106, "b": 4.314, "c": 10.915, "beta": 91.51}, "sites": [["Eu", "4i", 0.0228, 0, 0.3343], ["Eu", "4i", 0.144, 0, 0.6014], ["Eu", "4i", 0.3258, 0, 0.9554], ["Ga", "4i", 0.0767, 0, 0.0845], ["Ga", "4i", 0.2586, 0, 0.2429], ["Ga", "4i", 0.3616, 0, 0.6201], ["Ga", "4i", 0.4341, 0, 0.2256], ["Ge", "4i", 0.1055, 0, 0.8651], ["Ge", "4i", 0.1521, 0, 0.2615], ["Ge", "4i", 0.2093, 0, 0.8552], ["Ge", "4i", 0.2734, 0, 0.4734], ["Ge", "4i", 0.4471, 0, 0.4645], ["Ge", "4i", 0.4765, 0, 0.8971]], "relaxed_in": "r²SCAN", "starting_structure": "a measured one from the Crystallography Open Database"}, "values": {"unscreened_plasma_energy_of_free_electrons_eV": 1.44, "least_unscreened_plasma_energy_over_polarisations_eV": 0.73, "polarisation_of_plasmon_and_onset": "in the direction in which the crystal conducts best", "lowest_plasmon_eV": 14.17, "interband_onset_eV": null, "reflectance_percent": {"450 nm": 54, "550 nm": 51, "633 nm": 50, "650 nm": 50}, "permittivity_at_633_nm": {"ε1": 19, "ε2": 21}, "interband_ε2": {"0.5 eV": 23, "0.75 eV": 20, "1 eV": 17, "1.25 eV": 15, "1.5 eV": 16, "2 eV": 22, "3 eV": 26, "5 eV": 8.6}, "colour_CIELAB": {"L*": 77, "a*": 0, "b*": -2, "C*": 2}, "sunlight_absorbed_by_an_opaque_piece_percent": 50, "daylight_through_a_10_nm_film_percent": 18, "width_of_hyperbolic_range_eV": 0.0, "absorption_of_a_small_sphere_in_water_um2_per_um3": {"400 to 700 nm": 7.9, "700 to 1350 nm": 3.5}, "mean_interband_ε2_from_800_to_2500_nm": 18}, "ground_state": {"method": "r²SCAN", "program": "dft", "energy_above_hull_meV_per_atom": 0, "magnetic_order": "ferromagnetic", "kind_of_order_is_decided_in_this_method": false}, "notes_on_the_results": {"notes": ["The free electrons' plasma energy is 1.44 eV (2.0 along b, 1.2 perpendicular to the bc plane and 0.7 along c). The plasmon is given for light polarised in the direction in which the crystal conducts best. That polarisation's ε₁ first rises through zero at 0.60 eV, but with an ε₂ of 26 that is too damped to count as a plasmon. The lowest zero that is sharp, or has little loss, is the plasmon at 14.17 eV.", "Up to 8 eV, the mean ε₂ of the transitions between bands has a local peak of 26 at 3.0 eV. For light polarised in the direction in which the crystal conducts best, the ε₂ of the transitions between bands is already over 1 at 0.3 eV, the lowest energy that is looked at, so no onset is given. A clear window, in which it stays under 1 just above the plasmon, is looked for only where the plasmon lies under 5 eV.", "At 633 nm, depending on the polarisation, the reflectance runs from 47 to 54%, a contrast of 7 points.", "The absorption of a small sphere of it in water has no strong, clear peak between 0.5 and 5 eV, but rises to 56 μm² per μm³ by 5 eV. The sphere's plasmon needs ε₁ near −3.5 and a small ε₂.", "From 0.3 eV, the lowest energy that is looked at, to 0.60 eV, ε₁ is negative for one polarisation and positive for another, and that is the widest of several such stretches. But to count as hyperbolic it has to be larger in size than ε₂ in both, and no such range is 0.05 eV wide. Within that stretch it comes nearest at 0.30 eV, where ε is −54 + 73i along b and 23 + 29i along c.", "The remaining notes are on the crystal's structure and ground state.", "The magnetic order is undecided, since the lowest states are too close to rank with confidence."]}, "run_times": {"this_property": ["r²SCAN single point with independent-particle optics (26 atoms, 192 k-points, 96-point k-mesh for the optics, 442 bands, k·p interpolation between the k-points, spin-polarised): 8.7 min on 16 vCPUs (AMD EPYC)."]}}